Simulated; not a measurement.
{"material": "amorphous SiO₂/largely crystalline HfO₂ with an oxide layer of Be, at 10.9×10¹⁴ cations/cm²", "family": "thinner and thicker dipole layers between amorphous silica and largely crystalline hafnia", "design": {"dopant": "Be", "codopant": null, "share": 50, "cations": 12}, "added_cations_1e14_per_cm2": {"Be": 10.88}, "method": "Learned potentials made this structure. NEP89 quenched the two films, and PET-MAD relaxed them, and then, with every mass set to 25 u, melted the middle of the stack at 5000 K, held it at 3200 K for 4.5 ps, cooled it to 1400 K in 9 ps and then to 100 K, and relaxed it. r²SCAN at 500 eV (PAW, Γ point, dipole correction) then relaxed it for up to 12 steps, towards 0.12 eV/Å. Atoms tagged 0 stayed where the potentials put them, and those tagged 2 moved as one body. The undoped stacks' and crystalline oxides' values were calculated beforehand in the DFT code, with the same PAW files. A threshold shift is the vacuum step of a blank, which is the same stack with a layer of HfO₂, less this stack's. The blank's layer has as many cations as this one. What HSE06 adds to the blank is taken from a blank with eight. No cell was tested for whether bonds still join the silica to the hafnia.", "check_against_measurements": "At this dose the method failed its check. With La, Al and Y, mean shifts from the blank were 0.37 V off, where predicting no shift gives 0.29, though the three came out in the measured order. From the stack with no layer, which wasn't the check's zero, they were 0.20 V off. The measured values were interpolated or scaled from other doses, and the other elements and quantities are unchecked at this one. No measured shift was compared for Be.", "limits": "There is no silicon channel, gate metal or fixed charge, and the layer was put at the interface by hand. The potentials have no explicit long-range electrostatics. PET-MAD's energies favour large dipoles more than r²SCAN's do, so it probably exaggerates differences between layers. The slab's free faces can set its gap. The melt's height is fixed by an assumed volume for each oxide, which the added thickness mostly repeats.", "note": "This is one small glass. Its step scatters from glass to glass by 0.6 to 1.2 V, depending on the layer, so only the mean of many is a prediction. A state's shares are as the DFT code divides it among the atoms, and another division would give other shares.", "zero_of_the_shifts": "The blank only adds HfO₂ to HfO₂, which should shift nothing, yet its vacuum step lies 0.41 ± 0.05 V from that of the stack with no layer, for an unknown cause. So the zero of these shifts is unsure by about that much, and those from the blank were mostly more negative than the measured ones. This layer's mean shift is negative from the blank and positive from the stack with no layer, so the calculation doesn't show which way it moves a threshold.", "threshold_shift_of_all_cells_V": {"mean": -0.054, "standard_error": 0.084, "cells": 128, "mean_from_the_stack_with_no_layer": 0.356}, "r2SCAN": {"vacuum_step_hafnia_less_silica_eV": -0.644, "slab_gap_eV": 4.351, "highest_filled_state_shares": {"O": 0.95, "Si": 0.0, "Hf": 0.05, "Be": 0.0}, "lowest_empty_state_shares": {"O": 0.4, "Si": 0.01, "Hf": 0.59, "Be": 0.0}, "threshold_shift_V": -1.104, "largest_force_left_eV_per_angstrom": 0.116, "dopants": {"Be": {"effective_coordination_number": 3.19, "oxygen_bond_angstrom": 1.585, "share_of_its_oxygens_on_Si": 0.54, "share_of_its_oxygens_on_Hf": 0.54}}, "Si_O_Si_bridges": 37, "oxygens_on_one_Si": 22, "O_O_bonds": 0}, "structure_from_the_learned_potentials": {"cell_angstrom": [10.5, 10.5, 28.0], "elements": "O Si O O O Si Si Si Si O O Si O O O O Si O O O O O O Si O Si O O O O O Si O O O O Si O O Si O O Si O Si Si O O O Si Si Si Si O Si Si O Si O O O Si Si O O O O O O O O O O Hf O O O Hf Hf Hf O O O Hf O O O O Hf Hf Hf Hf O Hf Hf O O O O O Hf Hf O O O Hf Hf Hf O O O O O O O Hf O O O O O O O Hf O O Hf Hf Hf O O Hf O O O O Hf O O O O O O Hf O Be Be Be O Be O O Be Be Be Be O O O Be O Be O Be O O O Be", "tags": "100111011111110000011000110101110111101010111000010100011101000001110001222211122121211111112122112221212221222211121112211212122111221122112212111111111111111111111111", "positions_angstrom": [[4.741, 9.524, 12.727], [4.524, 10.298, 5.742], [1.972, 4.996, 6.288], [3.243, 0.148, 9.582], [0.702, 0.469, 10.406], [1.597, 3.595, 11.577], [3.104, 3.962, 6.858], [3.217, 8.327, 16.264], [3.266, 10.019, 12.944], [0.903, 8.153, 10.326], [8.029, 6.231, 13.068], [0.697, 8.434, 11.916], [2.056, 2.608, 10.346], [7.512, 4.891, 10.88], [4.598, 0.019, 7.38], [3.506, 0.895, 5.079], [0.924, 6.164, 6.753], [7.426, 4.479, 6.135], [9.435, 8.549, 8.452], [5.325, 4.22, 15.691], [2.931, 3.873, 12.512], [1.912, 10.171, 6.683], [0.801, 6.593, 8.322], [9.848, 1.529, 6.086], [9.57, 3.262, 15.35], [8.643, 8.555, 17.907], [3.828, 8.836, 5.518], [9.076, 1.422, 12.004], [4.62, 3.964, 6.191], [0.74, 4.786, 11.026], [4.7, 6.329, 9.347], [10.396, 7.522, 9.233], [3.237, 8.404, 8.036], [5.512, 6.664, 18.706], [5.562, 4.831, 12.816], [6.129, 7.057, 11.404], [2.223, 1.009, 10.5], [7.57, 10.186, 7.335], [1.684, 9.227, 19.119], [2.565, 8.672, 6.562], [9.943, 9.471, 12.025], [9.697, 3.078, 6.493], [6.811, 5.735, 12.141], [5.357, 8.866, 9.462], [5.842, 7.342, 9.832], [2.15, 1.126, 5.962], [9.974, 0.565, 7.399], [9.91, 5.659, 6.369], [6.497, 2.114, 6.722], [4.698, 4.718, 9.169], [7.138, 0.727, 6.152], [9.704, 0.311, 11.054], [8.919, 4.444, 6.841], [8.658, 4.427, 8.459], [4.135, 9.626, 8.665], [8.11, 5.544, 9.536], [1.638, 8.313, 15.581], [6.887, 4.72, 15.557], [6.092, 4.233, 8.337], [2.789, 0.836, 12.033], [2.488, 2.455, 6.857], [8.942, 10.105, 8.217], [6.124, 3.7, 6.794], [1.508, 7.546, 6.079], [8.492, 1.073, 5.307], [7.199, 6.805, 9.026], [8.745, 0.108, 9.75], [9.464, 6.442, 10.117], [3.309, 4.565, 8.323], [6.03, 0.002, 5.206], [0.724, 1.404, 5.229], [4.645, 3.945, 10.53], [3.597, 2.737, 21.103], [5.347, 3.854, 21.385], [0.1, 5.264, 20.903], [5.341, 5.225, 22.854], [1.936, 1.29, 18.99], [6.966, 0.272, 18.77], [7.094, 5.567, 18.83], [7.1, 1.271, 22.494], [7.098, 0.014, 20.912], [4.543, 2.462, 14.019], [1.846, 10.475, 22.866], [5.141, 3.068, 17.443], [7.095, 7.988, 21.095], [5.339, 9.524, 19.302], [0.698, 0.762, 14.338], [7.231, 3.682, 14.361], [0.231, 5.479, 18.845], [3.694, 0.19, 18.666], [8.981, 2.81, 17.448], [2.463, 2.282, 13.983], [3.586, 5.265, 20.903], [10.33, 9.618, 15.219], [8.851, 3.853, 21.388], [8.844, 5.227, 22.855], [9.951, 9.354, 17.171], [7.42, 4.36, 17.097], [8.853, 10.475, 22.864], [5.348, 10.476, 22.868], [5.345, 9.106, 21.395], [1.89, 2.863, 17.589], [3.594, 0.013, 20.911], [1.759, 3.315, 15.476], [0.1, 2.738, 21.105], [3.591, 6.516, 22.488], [1.848, 3.855, 21.391], [0.173, 0.225, 18.796], [0.099, 0.015, 20.907], [0.094, 7.989, 21.098], [5.351, 2.418, 22.914], [1.84, 7.668, 22.918], [7.373, 9.36, 17.305], [3.49, 4.316, 17.606], [1.619, 3.995, 19.293], [3.599, 1.268, 22.494], [8.811, 1.348, 18.909], [5.36, 1.474, 18.792], [6.702, 8.332, 14.168], [1.85, 2.417, 22.921], [5.345, 7.665, 22.916], [9.438, 7.954, 14.575], [5.536, 4.115, 19.175], [7.092, 6.518, 22.484], [8.494, 6.972, 18.226], [7.09, 5.264, 20.899], [3.705, 5.844, 18.855], [8.846, 9.106, 21.391], [0.1, 1.266, 22.495], [0.396, 5.803, 15.057], [1.876, 6.567, 19.51], [9.618, 1.927, 13.892], [7.102, 2.739, 21.1], [8.841, 7.668, 22.915], [8.903, 9.313, 19.333], [3.608, 1.832, 17.078], [1.843, 9.106, 21.391], [3.593, 7.988, 21.104], [3.041, 7.307, 17.533], [8.893, 4.213, 19.18], [1.844, 5.226, 22.865], [8.849, 2.418, 22.921], [0.53, 6.996, 17.538], [0.094, 6.52, 22.488], [3.494, 9.743, 16.962], [0.338, 4.277, 15.612], [7.861, 7.328, 14.2], [4.763, 1.025, 14.519], [0.251, 6.968, 12.509], [10.407, 5.93, 11.37], [6.95, 6.334, 15.428], [3.296, 0.346, 14.375], [5.834, 7.478, 15.104], [0.869, 6.913, 16.056], [4.371, 4.233, 11.957], [1.714, 7.724, 18.452], [0.781, 2.808, 12.79], [6.045, 0.291, 14.759], [8.728, 0.414, 14.989], [10.221, 6.694, 14.005], [7.174, 1.664, 16.893], [5.886, 9.532, 13.797], [0.182, 4.229, 17.253], [7.261, 0.622, 15.651], [0.181, 1.608, 17.25], [2.031, 8.958, 12.664], [4.37, 7.802, 15.307], [5.62, 3.636, 14.079]]}, "structure_after_r2SCAN": {"cell_angstrom": [10.5, 10.5, 28.0], "elements": "O Si O O O Si Si Si Si O O Si O O O O Si O O O O O O Si O Si O O O O O Si O O O O Si O O Si O O Si O Si Si O O O Si Si Si Si O Si Si O Si O O O Si Si O O O O O O O O O O Hf O O O Hf Hf Hf O O O Hf O O O O Hf Hf Hf Hf O Hf Hf O O O O O Hf Hf O O O Hf Hf Hf O O O O O O O Hf O O O O O O O Hf O O Hf Hf Hf O O Hf O O O O Hf O O O O O O Hf O Be Be Be O Be O O Be Be Be Be O O O Be O Be O Be O O O Be", "tags": "100111011111110000011000110101110111101010111000010100011101000001110001222211122121211111112122112221212221222211121112211212122111221122112212111111111111111111111111", "positions_angstrom": [[4.842, 9.543, 12.703], [4.524, 10.298, 5.742], [1.972, 4.996, 6.288], [3.255, 0.155, 9.572], [0.744, 0.489, 10.416], [1.653, 3.615, 11.592], [3.104, 3.962, 6.858], [3.367, 8.338, 16.225], [3.364, 10.033, 12.921], [0.929, 8.172, 10.304], [8.111, 6.247, 12.982], [0.768, 8.46, 11.896], [2.102, 2.628, 10.356], [7.535, 4.873, 10.856], [4.598, 0.019, 7.38], [3.506, 0.895, 5.079], [0.924, 6.164, 6.753], [7.426, 4.479, 6.135], [9.435, 8.549, 8.452], [5.489, 4.233, 15.671], [2.998, 3.88, 12.515], [1.912, 10.171, 6.683], [0.801, 6.593, 8.322], [9.848, 1.529, 6.086], [9.72, 3.299, 15.339], [8.794, 8.605, 17.87], [3.828, 8.836, 5.518], [9.13, 1.443, 12.009], [4.62, 3.964, 6.191], [0.775, 4.802, 11.062], [4.721, 6.352, 9.279], [10.406, 7.532, 9.236], [3.237, 8.404, 8.036], [5.667, 6.696, 18.68], [5.637, 4.827, 12.819], [6.137, 7.031, 11.374], [2.261, 1.03, 10.509], [7.57, 10.186, 7.335], [1.856, 9.249, 19.088], [2.565, 8.672, 6.562], [10.009, 9.489, 12.032], [9.697, 3.078, 6.493], [6.858, 5.732, 12.116], [5.368, 8.87, 9.45], [5.863, 7.342, 9.805], [2.15, 1.126, 5.962], [9.974, 0.565, 7.399], [9.91, 5.659, 6.369], [6.497, 2.114, 6.722], [4.706, 4.737, 9.155], [7.138, 0.727, 6.152], [9.745, 0.326, 11.059], [8.919, 4.444, 6.841], [8.658, 4.427, 8.459], [4.135, 9.626, 8.665], [8.138, 5.55, 9.535], [1.782, 8.333, 15.549], [7.052, 4.725, 15.52], [6.092, 4.233, 8.337], [2.872, 0.851, 12.022], [2.488, 2.455, 6.857], [8.942, 10.105, 8.217], [6.124, 3.7, 6.794], [1.508, 7.546, 6.079], [8.492, 1.073, 5.307], [7.23, 6.808, 9.016], [8.782, 0.105, 9.758], [9.49, 6.445, 10.126], [3.309, 4.565, 8.323], [6.03, 0.002, 5.206], [0.724, 1.404, 5.229], [4.667, 4.004, 10.536], [3.772, 2.779, 21.077], [5.522, 3.896, 21.359], [0.276, 5.306, 20.877], [5.516, 5.267, 22.828], [2.105, 1.316, 18.968], [7.124, 0.321, 18.752], [7.253, 5.607, 18.802], [7.275, 1.313, 22.468], [7.273, 0.056, 20.886], [4.646, 2.472, 14.016], [2.021, 10.516, 22.84], [5.294, 3.088, 17.423], [7.27, 8.03, 21.069], [5.513, 9.568, 19.268], [0.79, 0.784, 14.314], [7.368, 3.672, 14.321], [0.404, 5.504, 18.827], [3.857, 0.21, 18.636], [9.141, 2.845, 17.443], [2.553, 2.282, 13.98], [3.761, 5.307, 20.877], [10.44, 9.639, 15.182], [9.026, 3.894, 21.361], [9.019, 5.269, 22.828], [10.109, 9.386, 17.136], [7.604, 4.403, 17.056], [9.028, 10.517, 22.838], [5.523, 10.517, 22.841], [5.52, 9.147, 21.368], [2.054, 2.886, 17.572], [3.769, 0.055, 20.884], [1.887, 3.332, 15.461], [0.275, 2.78, 21.079], [3.766, 6.558, 22.462], [2.023, 3.897, 21.365], [0.339, 0.255, 18.774], [0.274, 0.057, 20.88], [0.269, 8.031, 21.072], [5.526, 2.46, 22.888], [2.015, 7.71, 22.892], [7.537, 9.43, 17.265], [3.652, 4.335, 17.578], [1.798, 4.031, 19.267], [3.774, 1.31, 22.468], [8.974, 1.393, 18.899], [5.513, 1.514, 18.777], [6.829, 8.349, 14.108], [2.025, 2.459, 22.895], [5.52, 7.707, 22.89], [9.553, 7.954, 14.554], [5.707, 4.154, 19.14], [7.268, 6.56, 22.457], [8.625, 7.025, 18.181], [7.265, 5.306, 20.873], [3.865, 5.868, 18.828], [9.021, 9.148, 21.364], [0.275, 1.308, 22.468], [0.564, 5.832, 15.057], [2.05, 6.6, 19.495], [9.688, 1.963, 13.89], [7.277, 2.781, 21.074], [9.016, 7.71, 22.889], [9.06, 9.349, 19.3], [3.77, 1.85, 17.041], [2.018, 9.148, 21.365], [3.768, 8.03, 21.078], [3.188, 7.306, 17.481], [9.061, 4.259, 19.158], [2.019, 5.268, 22.839], [9.024, 2.46, 22.895], [0.682, 7.034, 17.529], [0.269, 6.562, 22.462], [3.654, 9.752, 16.93], [0.488, 4.304, 15.607], [7.988, 7.34, 14.133], [4.864, 1.038, 14.523], [0.34, 6.994, 12.501], [10.435, 5.949, 11.394], [7.094, 6.34, 15.363], [3.397, 0.346, 14.357], [5.976, 7.481, 15.047], [1.039, 6.942, 16.059], [4.435, 4.242, 11.977], [1.877, 7.746, 18.433], [0.856, 2.812, 12.797], [6.147, 0.296, 14.759], [8.84, 0.421, 14.978], [10.399, 6.734, 14.019], [7.319, 1.697, 16.874], [5.985, 9.545, 13.782], [0.345, 4.255, 17.238], [7.377, 0.611, 15.66], [0.338, 1.633, 17.238], [2.121, 8.977, 12.618], [4.515, 7.807, 15.263], [5.727, 3.637, 14.084]]}, "run_times": ["melt and quench of 2 cells with the learned potential PET-MAD, 64 runs (168 atoms): 2,757 to 4,748 s each on 4 vCPUs (AMD EPYC, Intel Xeon).", "r²SCAN relaxation, 128 runs (168 atoms): 110 to 756 s each on 16 vCPUs (AMD EPYC, Intel Xeon).", "HSE06 single point, 4 runs (168 atoms): 396 to 638 s each on 16 vCPUs (AMD EPYC, Intel Xeon)."]}